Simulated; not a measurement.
{"formula": "CaRhSn2", "space_group": "Cmcm", "property": "electron–phonon coupling and superconductivity", "method": {"name": "Harmonic phonons and their coupling to the electrons by linear response in PBEsol, with spin–orbit coupling, and then the isotropic Eliashberg equations, with an assumed μ* of 0.13, the conventional value (arXiv:cond-mat/9604124), which we take at the phonons' root mean square energy", "program": "dft", "known_error": "In our tests on 11 heavy superconductors it gave 0.4 to 3.4 times the measured transition temperatures, and typically 0.8 times."}, "notes": ["The mesh of phonons stands for a supercell 13 Å wide. The electrons' smearing of 0.4 eV, with which the phonons were calculated, can hide a weak charge-density wave. For the sums over the Fermi surface, the phonons and their coupling were interpolated onto a much denser mesh.", "With an eighth of the points on the mesh for the Fermi surface, λ comes out within 1%. The full mesh's density of states is within 3% of the converged one. The phonons' own mesh wasn't refined. At q = (0, 0, 0.5), q = (0, 1, 0.5) and q = (0.5, 0.5, 0) in the reciprocal axes of the cell that is given, where a distortion would double the primitive cell, the phonons are merely interpolated, so an instability there could be missed.", "A transition temperature of zero means that none was found down to 0.1 K.", "It's in PBEsol since we don't run r²SCAN's linear response with spin–orbit coupling."], "caution": "Some of these results are doubtful; see the notes after them.", "structure": {"cell": {"a": 4.374, "b": 10.904, "c": 7.451}, "sites": [["Ca", "4c", 0, 0.0665, 0.25], ["Rh", "4c", 0, 0.7905, 0.25], ["Sn", "8f", 0, 0.3545, 0.0476]], "relaxed_in": "r²SCAN", "starting_structure": "a calculated one from the Materials Project"}, "values": {"electron_phonon_coupling_lambda": 0.28, "lambda_by_the_element_that_moves": {"Ca": 0.05, "Rh": 0.07, "Sn": 0.16}, "three_lowest_branches_share_of_lambda_percent": 24, "most_strongly_coupled_share_of_the_zone_that_gives_half_of_lambda_percent": 44, "superconducting_temperature_K": 0.0, "superconducting_temperature_at_other_mu_star_K": {"0.10": 0, "0.16": 0}, "superconducting_temperature_anisotropic_K": 0.0, "sommerfeld_coefficient_with_phonon_enhancement_mJ_per_K2_per_mol_of_formula_units": 4.5, "states_of_both_spins_at_fermi_level_per_eV_per_atom": 0.38, "plasma_energy_eV": 4.0, "root_mean_square_fermi_speed_1e6_m_per_s": 0.6, "coupling_weighted_logarithmic_mean_phonon_energy_meV": 13, "coupling_weighted_root_mean_square_phonon_energy_meV": 15, "lambda_times_mean_square_phonon_energy_meV2": 63, "phonon_energy_below_which_half_of_lambda_lies_meV": 13, "highest_phonon_energy_meV": 26}, "ground_state": {"method": "r²SCAN", "program": "dft", "energy_above_hull_meV_per_atom": 0, "magnetic_order": "none"}, "notes_on_the_results": {"notes": ["The values aren't for the structure given, but for the one to which it relaxes again in PBEsol without spin–orbit coupling, where its volume is 2.3% smaller."]}, "run_times": {"this_property": ["PBEsol single point, 2 runs (8 atoms): 10 s (72 k-points) and 11 s (540 k-points) on 4 vCPUs.", "PBEsol relaxation (8 atoms, 240 k-points, 7 steps): 18 s on 4 vCPUs (Intel Xeon 6975P-C).", "PBEsol+SOC DFPT electron–phonon coupling with its ground state, Boltzmann resistivity and Eliashberg equations (8 atoms, 324 k-points, 12-point q-mesh, 6,144-point fine k- and q-mesh): 4.2 h on 60 vCPUs (Intel Xeon).", "Together these used 251 vCPU-hours."]}}